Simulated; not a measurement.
{"formula": "Cr4TiTe8", "space_group": "P-3m1", "property": "relaxed structure and formation energy", "method": {"name": "r²SCAN+rVV10", "program": "dft"}, "notes": ["A learned potential took the relaxation's first steps, and DFT finished it. No distortion of lower symmetry was looked for, except any that an order of spins or orbitals brings, so the crystal may be unstable against one.", "The values with spin–orbit coupling rest on a further run, with no atom moved and the spins started along c. All the others leave it out.", "The hull is built from a list of measured and predicted phases of these elements, in the same method. Most of those were relaxed by a learned potential and then loosely by DFT, which in a few left the potential's cell as it was.", "In our tests the cohesive energies of 22 transition metals missed by 0.4 eV per atom on average, and a compound carries its elements' errors in proportion.", "The states at the Fermi level are averaged over about 0.1 eV.", "A label such as Cr1 counts that element's sites, in the structure's order.", "The formation energy is relative to antiferromagnetic bcc Cr, ω-Ti (lower in r²SCAN+rVV10 than its usual form) and trigonal Te.", "Our list of phases has no other structure of this formula, so none was compared.", "r²SCAN+rVV10 can give a metal moments that are too large, or that the real one lacks, and can choose the wrong order."], "values": {"formation_energy_eV_per_atom": -0.526, "energy_above_hull_meV_per_atom": 15, "cohesive_energy_eV_per_atom": 3.6, "band_gap_eV": 0.0, "states_at_fermi_level_per_eV_per_atom": 0.21, "unenhanced_sommerfeld_coefficient_mJ_per_K2_per_mol_of_atoms": 0.48, "density_g_per_cm3": 6.42, "volume_Å3_per_atom": 25.38, "magnetic_order": "ferromagnetic", "kind_of_order_is_decided_in_this_method": true, "net_moment_μB_per_formula_unit": 11.53, "formation_energy_with_spin_orbit_eV_per_atom": -0.523, "band_gap_with_spin_orbit_eV": 0.0, "states_at_fermi_level_with_spin_orbit_per_eV_per_atom": 0.23, "dimensions_of_bonding": 3, "is_polar": false, "nearest_neighbours_Å": {"Cr–Te": 2.73, "Ti–Te": 2.77}, "neighbours": {"Cr1": "6 Te at 2.75 Å and 2 Ti at 3.00 Å [CrTe₆ octahedron, angles 86 to 94°]", "Cr2": "6 Te at 2.73 Å [CrTe₆ octahedron, angles 86 to 94°]", "Ti": "6 Te at 2.77 Å and 2 Cr at 3.00 Å [TiTe₆ octahedron]", "Te1": "3 Cr at 2.73 Å", "Te2": "3 Cr (2 at 2.73 and 1 at 2.75 Å) and 1 Ti at 2.77 Å"}, "shortest_distances_of_other_pairs_Å": {"Cr–Cr": 3.99}, "lowest_mixture_of_other_formulas": [{"formula": "Cr2Te3", "space_group": "P-31c", "share_of_atoms": 0.769, "formation_energy_eV_per_atom": -0.454, "structure_is_from": "the Materials Project"}, {"formula": "TiTe2", "space_group": "P-3m1", "share_of_atoms": 0.231, "formation_energy_eV_per_atom": -0.83, "structure_is_from": "the Materials Project"}], "energy_above_that_mixture_meV_per_atom": 15}, "structure": {"cell": {"a": 7.975, "c": 5.99}, "sites": [["Cr", "1a", 0, 0, 0], ["Cr", "3e", 0.5, 0, 0], ["Ti", "1b", 0, 0, 0.5], ["Te", "2d", "1/3", "2/3", 0.2437], ["Te", "6i", 0.1679, 0.8321, 0.7526]], "relaxed_in": "r²SCAN+rVV10", "before_relaxation": {"source": "a calculated one, made by putting other elements into a structure from the Materials Project or the Crystallography Open Database and relaxing it with the learned potential PET-OMat", "space_group": "P-3m1", "cell": {"a": 7.953, "c": 6.116}, "sites": [["Cr", "1a", 0, 0, 0], ["Cr", "3e", 0.5, 0, 0], ["Ti", "1b", 0, 0, 0.5], ["Te", "2d", "1/3", "2/3", 0.2399], ["Te", "6i", 0.1669, 0.8331, 0.7545]]}}, "notes_on_the_results": {"notes": ["Through its 6 Te, Cr1 shares faces with 2 Ti, and edges with 6 Cr. Through its 6 Te, Cr2 shares edges with 6 Cr, and corners with 4 Ti. Through its 6 Te, Ti shares faces with 2 Cr, and corners with 12 Cr."], "on_the_method": {"known_error": "On compounds with a large volume per atom in our tests, it missed measured formation enthalpies by 0.06 eV per atom and volumes by 1.7% on average. Its competing phases and elements may have used any of our builds. Put on one zero, their energies agreed within 0.13 meV per atom in nine of ten, but about one magnetic run in fifty ended in another state."}}, "run_times": {"relaxation_and_ground_state": ["r²SCAN+rVV10 single point (13 atoms, 36 k-points, spin-polarised): 22 s on 4 vCPUs (AMD EPYC).", "r²SCAN+rVV10 single point, 16 runs (spin-polarised): from 10 s (13 atoms, 150 k-points, light settings) to 2.5 min (52 atoms, 144 k-points) on 16 vCPUs, summing to 8.9 min.", "r²SCAN+rVV10 relaxation, 2 runs (spin-polarised): 20 s (13 atoms, 150 k-points, 5 steps) and 79 s (52 atoms, 36 k-points, 4 steps) on 16 vCPUs (AMD EPYC).", "r²SCAN+rVV10 single point with band energies (13 atoms, 576 k-points, bands at 116 k-points, spin-polarised): 50 s on 16 vCPUs (AMD EPYC).", "r²SCAN+rVV10 single point with density of states (13 atoms, 80 k-points, 640-point k-mesh for the density of states, spin-polarised): 15 s on 16 vCPUs (AMD EPYC).", "r²SCAN+rVV10+SOC single point with density of states (13 atoms, 80 k-points, 640-point k-mesh for the density of states): 56 s on 16 vCPUs (AMD EPYC).", "Together these used 3.4 vCPU-hours."]}}